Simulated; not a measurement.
{"material": "ScAs on CdS(0001)", "family": "semiconductors under one contact", "design": {"semiconductor": "CdS", "face": "(0001)", "contact": "ScAs"}, "name": "ScAs on CdS(0001)", "semiconductor": "CdS", "semiconductor_face": "(0001)", "contact": "ScAs", "contact_structure": "rock salt", "contact_space_group": "Fm-3m", "spin": "none, so any magnetic order is left out", "terminating_element": null, "segregated_element": null, "method": "Periodic cells of alternating semiconductor and contact, each with two interfaces and its own orientation of the contact, which takes the strain. The learned potential PET-MAD chose each cell's endings and arrangement. Our DFT code then relaxed all but the semiconductor's middle in r²SCAN (PAW, 480 eV). A barrier joins r²SCAN's Fermi level to the bulk's HSE06 band edges through the electrostatic potential in that middle, with spin–orbit coupling in the valence edge. It is the named face's, and the interface energy is the mean of that face's and the opposite one's. The interface energy is against the bulk semiconductor and the strained contact, whose strain energy is the learned potential's, at the chemical potentials given, which are in the middle of any range that is left free, and against the pure element for any added atoms. That with no reservoir has each cell at the potentials that favour it least, of those that the two crystals allow. A relaxation has settled once its forces are under 0.12 eV/Å and the next step promises under 0.03 eV, or once they are under 0.35 eV/Å and two steps have gained under 0.03 eV.", "check_against_measurements": {"summary": "The calculated electron barriers were compared with 84 published values, for cleanly laid metals and a few silicides on 16 semiconductors, and their difference between two semiconductors under one contact was 0.42 eV off (root mean square), or 0.38 eV without two partly finished cases. Diamond, SiC, GaN and ZnO were then set aside, as their barriers had been 0.6 to 1.2 eV off in separate checks of changing the contact, and on the other eleven it was 0.30 eV off, against 0.58 eV for predicting none, with barriers that were 0.16 eV too low on average, and nearly 0.4 eV on ZnS, ZnTe and CdTe. The difference between two contacts on one III–V crystal was worse than predicting none, and so was that between two nitrides or other such compounds on Si or Ge. On Ge, counting a later comparison, six of the seven contacts that were calculated under 0.35 eV measure 0.49 to 0.60. The ordered alloys, InAs, GaSb, AlSb, AlP, BP, BAs, BeTe, CdSe, the polar faces of CdS, compound contacts on any of these but Si and Ge, hole barriers, interface energies and the effect of changing the face are unchecked.", "properties": {"electron barrier": {"bar": "missed, with an error in a change of 0.42 eV, against a bar of 0.40 and 1.50 for predicting no change, once two partly finished cases are counted", "least_change_taken_as_resolved": "0.45 eV"}}, "failed": {"a barrier's change between two contacts on one III–V crystal": "an error in a change of 0.22 eV, against a bar of 0.40 and 0.17 for predicting no change", "a barrier's change between two nitrides or other such compounds on Si or Ge": "an error in a change of 0.36 eV, against a bar of 0.40 and 0.26 for predicting no change"}}, "notes": ["on this polar face the barrier is rough, as the potential's slope in the semiconductor's middle is followed in a straight line to the face", "arsenic's chemical potential is against its layers as r²SCAN relaxed them, which lie much further apart than in grey arsenic", "every interface is clean and at 0 K; the search lets the outer 3 to 4 Å of each crystal mix, which for a reactive metal can take up most or all of the contact, as that may be only 11 Å thick", "the search is short and can miss the lowest arrangement, and the barriers have no image lowering or band bending", "the k-mesh is shifted to leave out the zone's centre, so states at a band's very edge aren't sampled; a negative barrier means that the Fermi level lies in the band, and its size is rough", "VASP supplied the band edges' small steps from the k-mesh to the true extrema, and the spin–orbit shift", "the search could add or remove outer atoms, so the element that meets the contact needn't be the one that usually ends this face"], "caution": "Some of these results are doubtful; see the notes after them.", "electron_barrier_eV": 0.28, "hole_barrier_eV": 1.88, "hse06_band_gap_eV": 2.16, "interface_energy_J_per_m2": -1.25, "interface_energy_with_no_reservoir_J_per_m2": 0.82, "values_are": "means over the cells", "cells_without_a_result": 0, "barrier_standard_error_eV": 0.54, "barrier_standard_error_is": "from these cells' scatter", "chemical_potentials_against_the_elements_eV": {"Cd": -0.81, "S": -0.81, "Sc": -1.61, "As": -1.61}, "cells": [{"contact_face": "(111)", "contact_strains_percent": [-5.0, -5.0], "area_angstrom2": 105.4, "formula": "As36Cd49S59Sc45", "electron_barrier_eV": 0.82, "hole_barrier_eV": 1.34, "interface_energy_J_per_m2": -1.14, "rough_electron_barrier_at_the_opposite_face_eV": -0.47, "k_mesh": [4, 4, 1], "largest_force_eV_per_angstrom": 0.041, "relaxation_settled": true, "thickest_mixed_layer_angstrom": 0.0, "contact_atoms": 81, "contact_atoms_over_3.6_angstrom_from_the_semiconductors": 63, "structure_from_the_learned_potential": {"lattice_angstrom": [[-2.085, 10.835, 0.0], [-8.341, -7.223, 0.0], [-3.039, 1.444, 40.396]], "species": ["Sc", "Sc", "Sc", "Sc", "Sc", "Sc", "Sc", "Sc", "Sc", "As", "As", "As", "As", "As", "As", "As", "As", "As", "Sc", "Sc", "Sc", "Sc", "Sc", "Sc", "Sc", "Sc", "Sc", "S", "S", "S", "S", "S", "S", "S", "S", "Cd", "Cd", "Cd", "Cd", "Cd", "Cd", "Cd", "S", "S", "S", "S", "S", "S", "S", "Cd", "Cd", "Cd", "Cd", "Cd", "Cd", "Cd", "S", "S", "S", "S", "S", "S", "S", "Cd", "Cd", "Cd", "Cd", "Cd", "Cd", "Cd", "S", "S", "S", "S", "S", "S", "S", "Cd", "Cd", "Cd", "Cd", "Cd", "Cd", "Cd", "S", "S", "S", "S", "S", "S", "S", "Cd", "Cd", "Cd", "Cd", "Cd", "Cd", "Cd", "S", "S", "S", "S", "S", "S", "S", "Cd", "Cd", "Cd", "Cd", "Cd", "Cd", "Cd", "S", "S", "S", "S", "S", "S", "S", "Cd", "Cd", "Cd", "Cd", "Cd", "Cd", "Cd", "S", "S", "S", "S", "S", "S", "S", "S", "S", "Sc", "Sc", "Sc", "Sc", "Sc", "Sc", "Sc", "Sc", "Sc", "As", "As", "As", "As", "As", "As", "As", "As", "As", "Sc", "Sc", "Sc", "Sc", "Sc", "Sc", "Sc", "Sc", "Sc", "As", "As", "As", "As", "As", "As", "As", "As", "As", "Sc", "Sc", "Sc", "Sc", "Sc", "Sc", "Sc", "Sc", "Sc", "As", "As", "As", "As", "As", "As", "As", "As", "As"], "cartesian_positions_angstrom": [[-3.216, 5.148, -17.816], [-3.913, 8.776, -17.807], [-6.705, 6.364, -17.802], [-5.314, -0.848, -17.8], [-6.011, 2.757, -17.797], [-2.527, 1.545, -17.799], [-9.478, 3.962, -17.794], [-8.772, 0.348, -17.791], [-8.088, -3.273, -17.778], [-2.526, 7.14, -16.155], [-3.929, -2.454, -16.15], [-5.287, 4.769, -16.134], [-4.614, 1.17, -16.134], [-7.378, -1.271, -16.125], [-8.099, 2.369, -16.122], [-1.137, -0.058, -16.121], [-1.849, 3.536, -16.106], [-6.688, -4.87, -16.086], [-4.612, 6.816, -14.568], [-3.257, -0.457, -14.547], [-1.861, 9.102, -14.535], [-1.122, 5.541, -14.51], [-7.316, 4.368, -14.517], [-0.44, 1.944, -14.507], [-6.704, 0.765, -14.481], [-5.976, -2.841, -14.462], [-3.952, 3.157, -14.465], [-8.796, 0.267, -13.157], [-5.327, -0.846, -13.034], [-5.996, 2.766, -13.03], [-6.608, 6.416, -12.995], [-3.228, 5.179, -12.933], [-8.078, -3.309, -12.929], [-3.943, 8.856, -12.922], [-2.502, 1.57, -12.901], [-9.626, 3.792, -12.342], [-1.818, 3.628, -11.409], [-4.529, 6.837, -11.393], [-3.539, -0.218, -11.362], [-6.558, -4.693, -11.13], [-8.867, 1.408, -10.915], [-7.199, 3.676, -10.936], [-0.056, 0.026, -9.071], [-4.105, -0.041, -8.98], [-4.204, 7.2, -8.993], [-2.039, 3.612, -8.972], [-6.279, -3.542, -8.898], [-8.4, 0.046, -8.834], [-6.191, 3.636, -8.671], [-6.285, -1.136, -8.053], [-4.09, 2.361, -8.039], [-2.104, 6.015, -8.029], [-1.978, -1.181, -8.019], [-8.304, -4.896, -8.016], [-6.311, 6.091, -7.997], [-8.451, 2.521, -7.97], [-8.341, -4.816, -5.5], [-2.085, 6.019, -5.5], [-6.256, -1.204, -5.5], [-8.341, 2.408, -5.5], [-2.085, -1.204, -5.5], [-4.17, 2.408, -5.5], [-6.256, 6.019, -5.5], [-6.256, -3.612, -4.666], [-8.341, 0.0, -4.666], [-4.17, 0.0, -4.666], [-6.256, 3.612, -4.666], [0.0, 0.0, -4.666], [-2.085, 3.612, -4.666], [-4.17, 7.223, -4.666], [-6.256, -3.612, -2.112], [-8.341, 0.0, -2.112], [-4.17, 0.0, -2.112], [-6.256, 3.612, -2.112], [0.0, 0.0, -2.112], [-2.085, 3.612, -2.112], [-4.17, 7.223, -2.112], [-8.341, -4.816, -1.277], [-2.085, 6.019, -1.277], [-6.256, -1.204, -1.277], [-8.341, 2.408, -1.277], [-2.085, -1.204, -1.277], [-4.17, 2.408, -1.277], [-6.256, 6.019, -1.277], [-8.341, -4.816, 1.277], [-2.085, 6.019, 1.277], [-6.256, -1.204, 1.277], [-8.341, 2.408, 1.277], [-2.085, -1.204, 1.277], [-4.17, 2.408, 1.277], [-6.256, 6.019, 1.277], [-6.256, -3.612, 2.112], [-8.341, 0.0, 2.112], [-4.17, 0.0, 2.112], [-6.256, 3.612, 2.112], [0.0, 0.0, 2.112], [-2.085, 3.612, 2.112], [-4.17, 7.223, 2.112], [-6.256, -3.612, 4.666], [-8.341, 0.0, 4.666], [-4.17, 0.0, 4.666], [-6.256, 3.612, 4.666], [0.0, 0.0, 4.666], [-2.085, 3.612, 4.666], [-4.17, 7.223, 4.666], [-8.341, -4.816, 5.5], [-2.085, 6.019, 5.5], [-6.256, -1.204, 5.5], [-8.341, 2.408, 5.5], [-2.085, -1.204, 5.5], [-4.17, 2.408, 5.5], [-6.256, 6.019, 5.5], [-6.273, 6.024, 8.032], [-2.038, -1.198, 8.041], [-2.068, 5.979, 8.043], [-4.234, 2.37, 8.054], [-8.313, 2.332, 8.057], [-6.226, -1.161, 8.057], [-8.347, -4.823, 8.088], [-4.155, 7.216, 8.758], [-6.25, -3.571, 8.873], [-2.149, 3.583, 8.907], [-10.366, 3.568, 8.943], [-6.291, 3.61, 8.906], [-4.141, -0.008, 8.968], [-8.318, -0.053, 9.013], [-6.266, 0.99, 11.234], [-8.986, -1.399, 11.273], [-9.799, 2.22, 11.272], [-5.573, -2.684, 11.285], [-6.955, 4.551, 11.286], [-3.409, 3.437, 11.286], [-2.844, -0.176, 11.297], [-4.178, 7.017, 11.321], [-8.348, -5.057, 11.363], [-5.549, 2.975, 12.642], [-8.335, 0.61, 12.646], [-4.91, -0.613, 12.653], [-2.75, 5.428, 12.666], [-6.264, 6.576, 12.667], [-3.514, 9.036, 12.669], [-7.643, -3.044, 12.677], [-9.056, 4.181, 12.686], [-2.087, 1.808, 12.691], [-4.855, 4.992, 14.373], [-3.5, -2.228, 14.378], [-2.088, 7.429, 14.377], [-7.636, 2.588, 14.386], [-6.964, -1.015, 14.387], [-4.184, 1.384, 14.388], [-6.252, -4.642, 14.397], [-1.39, 3.81, 14.399], [-0.712, 0.18, 14.403], [-4.177, 7.008, 15.998], [-6.946, 4.596, 16.009], [-5.571, -2.624, 16.011], [-3.481, 3.394, 16.01], [-9.045, -1.411, 16.012], [-9.733, 2.194, 16.012], [-2.795, -0.222, 16.012], [-6.261, 0.985, 16.015], [-8.346, -5.031, 16.017], [-6.257, 6.606, 17.677], [-9.037, 4.198, 17.678], [-5.563, 2.992, 17.682], [-3.481, 9.009, 17.677], [-8.346, 0.586, 17.683], [-4.873, -0.621, 17.684], [-2.789, 5.404, 17.677], [-7.654, -3.024, 17.68], [-2.092, 1.788, 17.68], [-7.651, 2.592, 19.31], [-2.092, 7.407, 19.314], [-6.959, -1.021, 19.315], [-4.871, 5.0, 19.312], [-1.399, 3.798, 19.312], [-6.261, -4.63, 19.308], [-4.174, 1.387, 19.315], [-0.701, 0.185, 19.308], [-3.479, -2.225, 19.314], [-6.96, 4.594, 20.972], [-9.737, 2.195, 20.973], [-6.262, 0.986, 20.973], [-4.168, 7.004, 20.98], [-9.046, -1.422, 20.981], [-5.567, -2.627, 20.975], [-3.48, 3.397, 20.98], [-8.348, -5.03, 20.973], [-2.78, -0.218, 20.978]]}, "structure_relaxed_in_r2scan": {"lattice_angstrom": [[-2.085, 10.835, 0.0], [-8.341, -7.223, 0.0], [-3.049, 1.442, 40.373]], "species": ["Sc", "Sc", "Sc", "Sc", "Sc", "Sc", "Sc", "Sc", "Sc", "As", "As", "As", "As", "As", "As", "As", "As", "As", "Sc", "Sc", "Sc", "Sc", "Sc", "Sc", "Sc", "Sc", "Sc", "S", "S", "S", "S", "S", "S", "S", "S", "Cd", "Cd", "Cd", "Cd", "Cd", "Cd", "Cd", "S", "S", "S", "S", "S", "S", "S", "Cd", "Cd", "Cd", "Cd", "Cd", "Cd", "Cd", "S", "S", "S", "S", "S", "S", "S", "Cd", "Cd", "Cd", "Cd", "Cd", "Cd", "Cd", "S", "S", "S", "S", "S", "S", "S", "Cd", "Cd", "Cd", "Cd", "Cd", "Cd", "Cd", "S", "S", "S", "S", "S", "S", "S", "Cd", "Cd", "Cd", "Cd", "Cd", "Cd", "Cd", "S", "S", "S", "S", "S", "S", "S", "Cd", "Cd", "Cd", "Cd", "Cd", "Cd", "Cd", "S", "S", "S", "S", "S", "S", "S", "Cd", "Cd", "Cd", "Cd", "Cd", "Cd", "Cd", "S", "S", "S", "S", "S", "S", "S", "S", "S", "Sc", "Sc", "Sc", "Sc", "Sc", "Sc", "Sc", "Sc", "Sc", "As", "As", "As", "As", "As", "As", "As", "As", "As", "Sc", "Sc", "Sc", "Sc", "Sc", "Sc", "Sc", "Sc", "Sc", "As", "As", "As", "As", "As", "As", "As", "As", "As", "Sc", "Sc", "Sc", "Sc", "Sc", "Sc", "Sc", "Sc", "Sc", "As", "As", "As", "As", "As", "As", "As", "As", "As"], "cartesian_positions_angstrom": [[-3.207, 5.146, -17.816], [-3.909, 8.772, -17.81], [-6.695, 6.36, -17.805], [-5.309, -0.85, -17.8], [-6.004, 2.753, -17.798], [-2.524, 1.533, -17.799], [-9.471, 3.956, -17.785], [-8.757, 0.345, -17.798], [-8.079, -3.272, -17.775], [-2.515, 7.146, -16.172], [-3.922, -2.458, -16.166], [-5.281, 4.763, -16.144], [-4.607, 1.167, -16.14], [-7.368, -1.273, -16.139], [-8.091, 2.37, -16.124], [-1.128, -0.069, -16.122], [-1.844, 3.518, -16.116], [-6.684, -4.881, -16.09], [-4.591, 6.819, -14.6], [-3.256, -0.466, -14.571], [-1.841, 9.085, -14.55], [-1.119, 5.534, -14.553], [-7.293, 4.369, -14.548], [-0.446, 1.944, -14.526], [-6.703, 0.764, -14.491], [-5.968, -2.853, -14.481], [-3.945, 3.147, -14.473], [-8.777, 0.227, -13.183], [-5.322, -0.86, -13.052], [-6.009, 2.761, -13.042], [-6.584, 6.425, -13.035], [-3.219, 5.175, -12.96], [-8.076, -3.299, -12.96], [-3.919, 8.857, -12.954], [-2.488, 1.556, -12.914], [-9.646, 3.773, -12.321], [-1.819, 3.632, -11.442], [-4.513, 6.854, -11.424], [-3.576, -0.212, -11.371], [-6.526, -4.68, -11.199], [-8.836, 1.395, -10.952], [-7.242, 3.69, -10.923], [-0.076, 0.045, -9.013], [-4.113, -0.035, -8.969], [-4.213, 7.195, -8.996], [-2.036, 3.614, -8.982], [-6.278, -3.538, -8.898], [-8.404, 0.035, -8.822], [-6.192, 3.627, -8.653], [-6.292, -1.144, -8.069], [-4.084, 2.368, -8.054], [-2.11, 6.01, -8.044], [-1.999, -1.19, -8.03], [-8.298, -4.872, -8.028], [-6.323, 6.08, -8.013], [-8.461, 2.504, -7.999], [-8.341, -4.816, -5.5], [-2.085, 6.019, -5.5], [-6.256, -1.204, -5.5], [-8.341, 2.408, -5.5], [-2.085, -1.204, -5.5], [-4.17, 2.408, -5.5], [-6.256, 6.019, -5.5], [-6.256, -3.612, -4.666], [-8.341, 0.0, -4.666], [-4.17, 0.0, -4.666], [-6.256, 3.612, -4.666], [0.0, 0.0, -4.666], [-2.085, 3.612, -4.666], [-4.17, 7.223, -4.666], [-6.256, -3.612, -2.112], [-8.341, 0.0, -2.112], [-4.17, 0.0, -2.112], [-6.256, 3.612, -2.112], [0.0, 0.0, -2.112], [-2.085, 3.612, -2.112], [-4.17, 7.223, -2.112], [-8.341, -4.816, -1.277], [-2.085, 6.019, -1.277], [-6.256, -1.204, -1.277], [-8.341, 2.408, -1.277], [-2.085, -1.204, -1.277], [-4.17, 2.408, -1.277], [-6.256, 6.019, -1.277], [-8.341, -4.816, 1.277], [-2.085, 6.019, 1.277], [-6.256, -1.204, 1.277], [-8.341, 2.408, 1.277], [-2.085, -1.204, 1.277], [-4.17, 2.408, 1.277], [-6.256, 6.019, 1.277], [-6.256, -3.612, 2.112], [-8.341, 0.0, 2.112], [-4.17, 0.0, 2.112], [-6.256, 3.612, 2.112], [0.0, 0.0, 2.112], [-2.085, 3.612, 2.112], [-4.17, 7.223, 2.112], [-6.256, -3.612, 4.666], [-8.341, 0.0, 4.666], [-4.17, 0.0, 4.666], [-6.256, 3.612, 4.666], [0.0, 0.0, 4.666], [-2.085, 3.612, 4.666], [-4.17, 7.223, 4.666], [-8.341, -4.816, 5.5], [-2.085, 6.019, 5.5], [-6.256, -1.204, 5.5], [-8.341, 2.408, 5.5], [-2.085, -1.204, 5.5], [-4.17, 2.408, 5.5], [-6.256, 6.019, 5.5], [-6.278, 6.021, 8.02], [-2.039, -1.193, 8.029], [-2.066, 5.976, 8.029], [-4.228, 2.371, 8.04], [-8.317, 2.338, 8.046], [-6.231, -1.166, 8.044], [-8.349, -4.827, 8.068], [-4.157, 7.216, 8.766], [-6.257, -3.577, 8.898], [-2.143, 3.58, 8.933], [-10.367, 3.571, 8.979], [-6.285, 3.601, 8.926], [-4.149, -0.01, 8.987], [-8.319, -0.046, 9.031], [-6.263, 0.998, 11.24], [-8.989, -1.395, 11.277], [-9.79, 2.222, 11.275], [-5.568, -2.669, 11.286], [-6.955, 4.563, 11.288], [-3.416, 3.439, 11.289], [-2.835, -0.171, 11.298], [-4.174, 7.022, 11.321], [-8.346, -5.046, 11.364], [-5.545, 2.984, 12.655], [-8.332, 0.617, 12.661], [-4.904, -0.605, 12.666], [-2.748, 5.434, 12.677], [-6.26, 6.584, 12.677], [-3.511, 9.044, 12.677], [-7.641, -3.037, 12.687], [-9.053, 4.194, 12.694], [-2.082, 1.816, 12.699], [-4.855, 4.995, 14.367], [-3.5, -2.222, 14.372], [-2.086, 7.431, 14.372], [-7.638, 2.592, 14.38], [-6.964, -1.012, 14.381], [-4.184, 1.388, 14.382], [-6.253, -4.639, 14.39], [-1.389, 3.813, 14.393], [-0.711, 0.185, 14.396], [-4.177, 7.008, 15.998], [-6.947, 4.597, 16.008], [-5.572, -2.624, 16.01], [-3.479, 3.393, 16.01], [-9.045, -1.411, 16.012], [-9.732, 2.196, 16.01], [-2.793, -0.22, 16.011], [-6.26, 0.986, 16.015], [-8.347, -5.031, 16.017], [-6.259, 6.604, 17.667], [-9.037, 4.198, 17.666], [-5.563, 2.993, 17.669], [-3.481, 9.011, 17.665], [-8.348, 0.587, 17.67], [-4.872, -0.621, 17.672], [-2.791, 5.403, 17.668], [-7.655, -3.025, 17.67], [-2.093, 1.79, 17.668], [-7.651, 2.587, 19.301], [-2.092, 7.404, 19.303], [-6.962, -1.026, 19.305], [-4.872, 4.995, 19.307], [-1.402, 3.793, 19.306], [-6.262, -4.636, 19.302], [-4.177, 1.382, 19.308], [-0.703, 0.18, 19.3], [-3.479, -2.23, 19.306], [-6.961, 4.589, 20.953], [-9.738, 2.194, 20.949], [-6.263, 0.982, 20.947], [-4.169, 7.0, 20.957], [-9.047, -1.424, 20.957], [-5.568, -2.631, 20.949], [-3.482, 3.392, 20.962], [-8.352, -5.034, 20.952], [-2.782, -0.219, 20.954]]}}, {"contact_face": "(111)", "contact_strains_percent": [-6.7, -6.7], "area_angstrom2": 45.2, "formula": "As16Cd21S26Sc22", "electron_barrier_eV": -0.26, "hole_barrier_eV": 2.42, "interface_energy_J_per_m2": -1.37, "rough_electron_barrier_at_the_opposite_face_eV": 0.65, "k_mesh": [4, 4, 1], "largest_force_eV_per_angstrom": 0.034, "relaxation_settled": true, "thickest_mixed_layer_angstrom": 2.0, "contact_atoms": 38, "contact_atoms_over_3.6_angstrom_from_the_semiconductors": 28, "structure_from_the_learned_potential": {"lattice_angstrom": [[0.0, 7.223, 0.0], [-6.256, -3.612, 0.0], [-1.996, 0.752, 42.483]], "species": ["As", "As", "As", "As", "Sc", "Sc", "Sc", "Sc", "S", "S", "S", "S", "Sc", "Cd", "Cd", "Cd", "S", "S", "S", "Cd", "Cd", "Cd", "S", "S", "S", "Cd", "Cd", "Cd", "S", "S", "S", "Cd", "Cd", "Cd", "S", "S", "S", "Cd", "Cd", "Cd", "S", "S", "S", "Cd", "Cd", "Cd", "Cd", "S", "S", "S", "Cd", "Cd", "Sc", "S", "S", "S", "S", "Sc", "Sc", "Sc", "Sc", "As", "As", "As", "As", "Sc", "Sc", "Sc", "Sc", "As", "As", "As", "As", "Sc", "Sc", "Sc", "Sc", "As", "As", "As", "As", "Sc", "Sc", "Sc", "Sc"], "cartesian_positions_angstrom": [[-2.154, 0.657, -18.039], [-5.278, -1.159, -18.037], [-2.17, 4.274, -18.033], [-5.282, 2.476, -18.031], [-1.1, 2.492, -16.388], [-4.267, 0.658, -16.39], [-1.107, 6.058, -16.378], [-4.243, 4.273, -16.37], [-0.071, 4.275, -14.917], [-3.203, 2.468, -14.845], [-3.202, -1.148, -14.844], [-0.071, 0.666, -14.826], [-2.193, 0.689, -13.568], [-5.842, -0.718, -12.768], [-3.818, 0.208, -11.084], [-1.329, 1.721, -10.861], [-0.041, 0.066, -9.083], [-2.058, 3.552, -9.052], [-4.157, 0.018, -8.641], [-1.966, 5.979, -8.071], [-4.183, 2.55, -8.068], [-0.039, 2.376, -7.982], [-6.256, -1.204, -5.5], [-2.085, 6.019, -5.5], [-4.17, 2.408, -5.5], [-4.17, 0.0, -4.666], [0.0, 0.0, -4.666], [-2.085, 3.612, -4.666], [-4.17, 0.0, -2.112], [0.0, 0.0, -2.112], [-2.085, 3.612, -2.112], [-6.256, -1.204, -1.277], [-2.085, 6.019, -1.277], [-4.17, 2.408, -1.277], [-6.256, -1.204, 1.277], [-2.085, 6.019, 1.277], [-4.17, 2.408, 1.277], [-4.17, 0.0, 2.112], [0.0, 0.0, 2.112], [-2.085, 3.612, 2.112], [-4.17, 0.0, 4.666], [0.0, 0.0, 4.666], [-2.085, 3.612, 4.666], [-6.256, -1.204, 5.5], [-2.085, 6.019, 5.5], [-4.17, 2.408, 5.5], [-1.919, 3.191, 8.744], [-5.953, -1.21, 8.088], [-2.316, -1.53, 8.052], [-4.39, 2.791, 8.078], [-0.695, -0.262, 9.419], [-4.755, 0.704, 9.332], [-4.179, 4.938, 9.74], [-3.183, -0.372, 11.18], [-6.22, -2.248, 11.288], [-3.05, 3.236, 11.231], [-6.271, 1.443, 11.282], [-2.071, 1.411, 12.824], [-2.075, 5.023, 12.834], [-5.204, -0.373, 12.855], [-5.181, 3.201, 12.859], [-1.028, -0.388, 14.448], [-1.039, 3.217, 14.45], [-4.151, -2.192, 14.457], [-4.137, 1.405, 14.462], [-6.24, 1.413, 16.131], [-3.112, 3.222, 16.147], [-6.239, -2.198, 16.139], [-3.105, -0.397, 16.149], [-5.198, 3.216, 17.784], [-2.063, 5.022, 17.788], [-5.196, -0.392, 17.784], [-2.067, 1.413, 17.787], [-1.024, 3.217, 19.458], [-4.153, 1.412, 19.457], [-1.024, -0.392, 19.456], [-4.154, -2.199, 19.452], [-6.241, 1.412, 21.12], [-3.11, 3.22, 21.119], [-6.236, -2.201, 21.12], [-3.108, -0.398, 21.118], [-2.072, 1.412, 22.77], [-5.193, -0.39, 22.77], [-2.068, 5.022, 22.78], [-5.192, 3.212, 22.774]]}, "structure_relaxed_in_r2scan": {"lattice_angstrom": [[0.0, 7.223, 0.0], [-6.256, -3.612, 0.0], [-1.969, 0.768, 42.544]], "species": ["As", "As", "As", "As", "Sc", "Sc", "Sc", "Sc", "S", "S", "S", "S", "Sc", "Cd", "Cd", "Cd", "S", "S", "S", "Cd", "Cd", "Cd", "S", "S", "S", "Cd", "Cd", "Cd", "S", "S", "S", "Cd", "Cd", "Cd", "S", "S", "S", "Cd", "Cd", "Cd", "S", "S", "S", "Cd", "Cd", "Cd", "Cd", "S", "S", "S", "Cd", "Cd", "Sc", "S", "S", "S", "S", "Sc", "Sc", "Sc", "Sc", "As", "As", "As", "As", "Sc", "Sc", "Sc", "Sc", "As", "As", "As", "As", "Sc", "Sc", "Sc", "Sc", "As", "As", "As", "As", "Sc", "Sc", "Sc", "Sc"], "cartesian_positions_angstrom": [[-2.164, 0.664, -18.085], [-5.29, -1.156, -18.075], [-2.179, 4.279, -18.069], [-5.29, 2.489, -18.065], [-1.114, 2.496, -16.438], [-4.27, 0.669, -16.449], [-1.118, 6.074, -16.424], [-4.251, 4.286, -16.399], [-0.085, 4.276, -14.982], [-3.225, 2.464, -14.893], [-3.205, -1.138, -14.894], [-0.086, 0.652, -14.867], [-2.212, 0.707, -13.609], [-5.864, -0.716, -12.847], [-3.798, 0.156, -11.121], [-1.321, 1.726, -10.882], [-0.022, 0.056, -9.063], [-2.05, 3.563, -9.036], [-4.158, 0.007, -8.658], [-1.966, 5.984, -8.076], [-4.17, 2.533, -8.077], [-0.03, 2.376, -7.993], [-6.256, -1.204, -5.5], [-2.085, 6.019, -5.5], [-4.17, 2.408, -5.5], [-4.17, 0.0, -4.666], [0.0, 0.0, -4.666], [-2.085, 3.612, -4.666], [-4.17, 0.0, -2.112], [0.0, 0.0, -2.112], [-2.085, 3.612, -2.112], [-6.256, -1.204, -1.277], [-2.085, 6.019, -1.277], [-4.17, 2.408, -1.277], [-6.256, -1.204, 1.277], [-2.085, 6.019, 1.277], [-4.17, 2.408, 1.277], [-4.17, 0.0, 2.112], [0.0, 0.0, 2.112], [-2.085, 3.612, 2.112], [-4.17, 0.0, 4.666], [0.0, 0.0, 4.666], [-2.085, 3.612, 4.666], [-6.256, -1.204, 5.5], [-2.085, 6.019, 5.5], [-4.17, 2.408, 5.5], [-1.877, 3.364, 8.91], [-6.029, -1.033, 8.056], [-2.815, -1.645, 7.965], [-4.078, 2.437, 8.015], [-0.943, -0.401, 9.098], [-4.552, 0.51, 9.438], [-4.722, 4.46, 9.437], [-3.043, -0.303, 11.335], [-6.184, -2.127, 11.416], [-3.073, 3.333, 11.283], [-6.181, 1.484, 11.351], [-2.033, 1.489, 12.847], [-2.012, 5.095, 12.826], [-5.143, -0.327, 12.872], [-5.162, 3.273, 12.872], [-0.995, -0.328, 14.494], [-0.991, 3.283, 14.498], [-4.1, -2.141, 14.507], [-4.104, 1.48, 14.514], [-6.205, 1.466, 16.172], [-3.074, 3.271, 16.184], [-6.201, -2.144, 16.173], [-3.077, -0.344, 16.178], [-5.167, 3.263, 17.824], [-2.033, 5.071, 17.829], [-5.166, -0.345, 17.824], [-2.035, 1.456, 17.828], [-1.0, 3.254, 19.485], [-4.127, 1.45, 19.489], [-0.999, -0.356, 19.49], [-4.128, -2.162, 19.48], [-6.218, 1.443, 21.149], [-3.087, 3.254, 21.15], [-6.214, -2.169, 21.144], [-3.088, -0.368, 21.145], [-2.051, 1.438, 22.787], [-5.175, -0.365, 22.795], [-2.05, 5.05, 22.804], [-5.175, 3.242, 22.796]]}}], "notes_on_the_results": {"notes": ["in cells 1 and 2 the two interfaces together are rich in the semiconductor's anions, as the search could choose among a face's endings and add atoms; a real contact with fewer to draw on could have another barrier", "at electron barriers under 0.18 eV the Fermi level is inside r²SCAN's own conduction band, whose electrons may hold the barrier up", "in 1 of its 2 cells the two crystals have mixed, so the interface isn't abrupt: the barrier there is that of the mixed layer found, and not of the contact's own crystal and face, and the interface energy includes the heat of that reaction, as far as this thin cell and short search let it go", "the search could add or remove atoms at the chemical potentials given, as if from a reservoir, and the interface energy includes what that gained; had the two crystals been their only source, with pure elements left over, the same cells would give 0.82 J/m², or less if those elements reacted in turn", "the calculated gap is 0.2 to 0.4 eV narrower than the measured one"]}, "run_times": ["structure search with the learned potential PET-MAD, 5 runs (85 to 189 atoms): 452 to 866 s each on 16 vCPUs (AMD EPYC).", "r²SCAN relaxation in our DFT code, 2 runs (85 to 189 atoms): 117 to 630 s each on 16 vCPUs (AMD EPYC, Intel Xeon).", "r²SCAN single point in our DFT code (189 atoms): 1,186 s on 60 vCPUs (Intel Xeon).", "r²SCAN single point in our DFT code (85 atoms): 111 s on 16 vCPUs (AMD EPYC)."]}